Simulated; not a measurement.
{"formula": "CaNiCuSi", "space_group": "R3m", "property": "Bader charges", "method": {"name": "r²SCAN, with Bader's analysis of the density", "program": "our DFT code", "known_error": "In our tests on over 100 crystals, our DFT code's and VASP's mean charges of an element differed by 0.01 e in the median, and by about 0.3 e at most, in perchlorates, where our DFT code's match a calculation with all the electrons."}, "notes": ["A Bader charge is not an oxidation state: in a salt it's usually smaller, and in an alloy it also counts how the atoms share the space.", "Our own script averages the atoms' charges, and gives any maximum of the density on a bond between two like atoms of a non-metal or metalloid to those atoms.", "Electrons between the atoms, as in an electride, count as an atom's unless the density has a maximum there."], "values": {"mean_charges_e": {"Ca": 1.4, "Ni": -0.72, "Cu": -0.43, "Si": -0.25}, "mean_basin_volumes_Å3": {"Ca": 14.5, "Ni": 17.6, "Cu": 17.2, "Si": 20.0}}, "structure": {"cell": {"a": 4.015, "c": 14.891}, "sites": [["Ca", "3a", 0, 0, 0], ["Ni", "3a", 0, 0, 0.1906], ["Cu", "3a", 0, 0, 0.8078], ["Si", "3a", 0, 0, 0.5123]], "relaxed_in": "r²SCAN", "starting_structure": "a calculated one from the Alexandria database"}, "ground_state": {"method": "r²SCAN", "program": "our DFT code", "energy_above_hull_meV_per_atom": 17, "magnetic_order": "none"}, "run_times": {"this_property": ["Our DFT code, r²SCAN single point with Bader charges (4 atoms, 4,000 k-points): 46 s on 4 vCPUs (AMD EPYC)."]}}